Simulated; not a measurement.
{"formula": "RbK2LiPb4", "space_group": "Cmcm", "property": "band gap", "method": {"name": "HSE06, without phonons or spin–orbit coupling, but for the values that name the coupling", "program": "dft", "known_error": "In our tests on 27 semiconductors to which it gave under 1 eV, HSE06 missed the measured gap by 0.2 eV on average."}, "notes": ["HSE06's band edges were sought on its k-mesh, at points where the ground state's bands lie at or near their edges, and where its own levels pointed to a narrower gap. So a place that symmetry doesn't fix is usually taken from those bands, and is only rough.", "The change that spin–orbit coupling makes to the gap is from HSE06 made self-consistent with it.", "In our tests on 16 gaps under 4 eV, HSE06 with the coupling was 0.2 eV narrower than measured on average, and it can be 1 eV narrower in an ionic crystal.", "Coordinates of k are in the reciprocal axes of the conventional cell."], "values": {"band_gap_eV": 0.38, "gap_type": "indirect", "valence_top_at": "zone-boundary point k = (0.5, 0.5, 0)", "conduction_bottom_at": "near k = (0, 1, 0.33)", "least_direct_gap_eV": 0.72, "least_direct_gap_at": "zone-boundary point k = (0.5, 0.5, 0)", "band_gap_with_spin_orbit_eV": 0.52, "least_direct_gap_with_spin_orbit_eV": 0.65}, "structure": {"cell": {"a": 7.062, "b": 16.041, "c": 10.547}, "sites": [["Rb", "4c", 0, 0.2217, 0.25], ["K", "8f", 0, 0.3873, 0.5402], ["Li", "4a", 0, 0, 0], ["Pb", "8f", 0, 0.1701, 0.6056], ["Pb", "8g", 0.2263, 0.9663, 0.25]], "relaxed_in": "r²SCAN", "starting_structure": "a calculated one, made by putting other elements into a structure from the Materials Project or the Crystallography Open Database and relaxing it with the learned potential PET-OMat"}, "ground_state": {"method": "r²SCAN", "program": "dft", "energy_above_hull_meV_per_atom": 0, "band_gap_eV": 0.4, "band_gap_with_spin_orbit_eV": 0.49, "magnetic_order": "none"}, "notes_on_the_results": {"notes": ["The coupling changes the ground state's gap by at most a third, and on average narrows its direct gaps by under a third of the least one, so the bands are taken not to be inverted by it."]}, "run_times": {"this_property": ["HSE06 single point with band energies, 3 runs (16 atoms): from 26 s (18 k-points, bands at 7 k-points) to 62 s (36 k-points, bands at 4 k-points) on 32 vCPUs (Intel Xeon), summing to 2.3 min.", "HSE06 single point with band energies (16 atoms, 6 k-points, bands at 6 k-points): 33 s on 16 vCPUs (Intel Xeon).", "HSE06+SOC single point with band energies (16 atoms, 18 k-points, bands at 3 k-points): 2.5 min on 32 vCPUs (Intel Xeon).", "Together these used 2.7 vCPU-hours."]}}